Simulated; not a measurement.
{"series": "Ca in silicides, on a metal's site", "what_changes": "the host", "about": "These values are gathered from the members' own records, and the series may have further members that aren't given here. A pair of members is compared in the methods that have both. The methods disagree on it if two put it in opposite orders, each by more than any stated margin, and it's otherwise too close to tell if one is within that margin. Signs are counted likewise. A percentage is null where the mean size is within the margin. Agreement between methods doesn't show that they're right.", "quantities": [{"quantity": "the solution energy from the guest's element, with the replaced atom going to its own pure element, in eV", "methods_and_checks": [{"for": ["C49 TiSi₂ (Ti site)", "TiSi (Ti site)", "TiSi₂ (Ti site)", "Ti₅Si₃ (Ti site)", "CoSi₂ (Co site)", "NiSi (Ni site)", "NiSi₂ (Ni site)", "Ni₂Si (Ni site)", "Ni₃Si (Ni site)", "ZrSi₂ (Zr site)", "NbSi₂ (Nb site)", "MoSi₂ (Mo site)", "Mo₃Si (Mo site)", "CsCl-type RuSi (Ru site)", "RhSi (Rh site)", "Pd₂Si (Pd site)", "TaSi₂ (Ta site)", "WSi₂ (W site)", "IrSi (Ir site)"], "about": "Calculated in the DFT code at 0 K, at r²SCAN's structures, which began from a learned potential's search. The other methods are single points. These solution energies haven't been checked against measurements."}, {"for": ["VSi₂ (V site)", "CoSi (Co site)"], "about": "The other methods are single points. These solution energies haven't been checked against measurements."}], "members": [{"member": "C49 TiSi₂ (Ti site)", "r²SCAN": 2.55, "PBEsol": 2.44, "RPBE": 2.41, "optB86b-vdW": 2.14}, {"member": "TiSi (Ti site)", "r²SCAN": 2.5, "PBEsol": 2.37, "RPBE": 2.36, "optB86b-vdW": 2.16}, {"member": "TiSi₂ (Ti site)", "r²SCAN": 3.76, "PBEsol": 3.57, "RPBE": 3.52, "optB86b-vdW": 3.26}, {"member": "Ti₅Si₃ (Ti site)", "r²SCAN": 2.09, "PBEsol": 1.99, "RPBE": 1.98, "optB86b-vdW": 1.81}, {"member": "VSi₂ (V site)"}, {"member": "CoSi (Co site)"}, {"member": "CoSi₂ (Co site)", "r²SCAN": 4.66, "PBEsol": 5.04, "RPBE": 4.73, "optB86b-vdW": 4.73}, {"member": "NiSi (Ni site)", "r²SCAN": 4.3, "PBEsol": 4.37, "RPBE": 4.04, "optB86b-vdW": 3.98}, {"member": "NiSi₂ (Ni site)", "r²SCAN": 6.08, "PBEsol": 5.42, "RPBE": 5.15, "optB86b-vdW": 5.02}, {"member": "Ni₂Si (Ni site)", "r²SCAN": 2.79, "PBEsol": 2.75, "RPBE": 2.49, "optB86b-vdW": 2.32}, {"member": "Ni₃Si (Ni site)", "r²SCAN": 3.28, "PBEsol": 3.09, "RPBE": 2.87, "optB86b-vdW": 2.66}, {"member": "ZrSi₂ (Zr site)", "r²SCAN": 1.73, "PBEsol": 1.77, "RPBE": 1.81, "optB86b-vdW": 1.53}, {"member": "NbSi₂ (Nb site)", "r²SCAN": 3.31, "PBEsol": 2.98, "RPBE": 3.14, "optB86b-vdW": 2.72}, {"member": "MoSi₂ (Mo site)", "note": "Its own record lists a doubt.", "r²SCAN": 4.85, "PBEsol": 4.36, "RPBE": 4.46, "optB86b-vdW": 4.04}, {"member": "Mo₃Si (Mo site)", "r²SCAN": 2.9, "PBEsol": 2.7, "RPBE": 2.93, "optB86b-vdW": 2.51}, {"member": "CsCl-type RuSi (Ru site)", "note": "Its own record lists a doubt.", "r²SCAN": 4.54, "PBEsol": 4.04, "RPBE": 4.05, "optB86b-vdW": 3.64}, {"member": "RhSi (Rh site)", "r²SCAN": 3.61, "PBEsol": 3.44, "RPBE": 3.41, "optB86b-vdW": 3.08}, {"member": "Pd₂Si (Pd site)", "r²SCAN": 0.03, "PBEsol": 0.1, "RPBE": 0.08, "optB86b-vdW": -0.11}, {"member": "TaSi₂ (Ta site)", "r²SCAN": 3.02, "PBEsol": 2.64, "RPBE": 2.78, "optB86b-vdW": 2.38}, {"member": "WSi₂ (W site)", "note": "Its own record lists a doubt.", "r²SCAN": 4.12, "PBEsol": 3.62, "RPBE": 3.72, "optB86b-vdW": 3.32}, {"member": "IrSi (Ir site)", "r²SCAN": 1.93, "PBEsol": 1.91, "RPBE": 1.89, "optB86b-vdW": 1.48}]}, {"quantity": "the migration barrier of the guest and a vacancy as a pair, along the easiest direction, in eV", "methods_and_checks": ["Calculated in the DFT code at 0 K, at r²SCAN's structures, which began from a learned potential's search. The other methods are single points. In compounds, activation energies were on average 51% off the measured ones, and 9 of 10 were too high. That misses our mark for the values."], "members": [{"member": "Ti₅Si₃ (Ti site)", "note": "A host atom's hop limits the path, and atoms can take wrong sites well under its top. Cycles with two host atoms on wrong sites weren't tried, so the barrier is an upper bound. Its own record lists a doubt.", "r²SCAN": 2.93, "PBEsol": 2.79, "RPBE": 2.63, "optB86b-vdW": 2.75}, {"member": "Ni₂Si (Ni site)", "note": "A host atom's hop limits the path, and atoms can take wrong sites well under its top. Cycles with two host atoms on wrong sites weren't tried, so the barrier is an upper bound. Its own record lists a doubt.", "r²SCAN": 1.74, "PBEsol": 1.76, "RPBE": 1.49, "optB86b-vdW": 1.64}, {"member": "Ni₃Si (Ni site)", "note": "Its own record lists a doubt.", "r²SCAN": 2.19, "PBEsol": 2.01, "RPBE": 1.77, "optB86b-vdW": 1.83}, {"member": "Mo₃Si (Mo site)", "r²SCAN": 4.27, "PBEsol": 4.18, "RPBE": 4.02, "optB86b-vdW": 4.01}, {"member": "CsCl-type RuSi (Ru site)", "note": "A host atom's hop limits the path, and atoms can take wrong sites well under its top. Cycles with two host atoms on wrong sites weren't tried, so the barrier is an upper bound. Its own record lists a doubt.", "r²SCAN": 3.4, "PBEsol": 3.58, "RPBE": 3.15, "optB86b-vdW": 3.32}, {"member": "Pd₂Si (Pd site)", "note": "Its own record lists a doubt.", "r²SCAN": 1.11, "PBEsol": 1.22, "RPBE": 1.01, "optB86b-vdW": 1.09}], "agreement": {"margin": 0.05, "all methods": {"on_each_member's_sign": {"agree": 6, "disagree": 0}, "on_each_pair's_order": {"agree": 15, "disagree": 0}}, "PBEsol against r²SCAN": {"on_each_member's_sign": {"agree": 6, "disagree": 0}, "on_each_pair's_order": {"agree": 15, "disagree": 0}, "mean_difference": -0.0167, "mean_absolute_difference_as_percent_of_the_mean_size": 4.6, "mean_absolute_difference_in_changes_between_members_as_percent_of_their_mean_size": 12.4}, "RPBE against r²SCAN": {"on_each_member's_sign": {"agree": 6, "disagree": 0}, "on_each_pair's_order": {"agree": 15, "disagree": 0}, "mean_difference": -0.262, "mean_absolute_difference_as_percent_of_the_mean_size": 10.0, "mean_absolute_difference_in_changes_between_members_as_percent_of_their_mean_size": 8.1}, "optB86b-vdW against r²SCAN": {"on_each_member's_sign": {"agree": 6, "disagree": 0}, "on_each_pair's_order": {"agree": 15, "disagree": 0}, "mean_difference": -0.167, "mean_absolute_difference_as_percent_of_the_mean_size": 6.4, "mean_absolute_difference_in_changes_between_members_as_percent_of_their_mean_size": 10.8}}}, {"quantity": "the activation energy at a fixed concentration of vacancies, in eV", "methods_and_checks": ["Calculated in the DFT code at 0 K, at r²SCAN's structures, which began from a learned potential's search. The other methods are single points. In compounds, activation energies were on average 51% off the measured ones, and 9 of 10 were too high. That misses our mark for the values."], "members": [{"member": "Ti₅Si₃ (Ti site)", "note": "A host atom's hop limits the path, and atoms can take wrong sites well under its top. Cycles with two host atoms on wrong sites weren't tried, so the barrier is an upper bound. Its own record lists a doubt.", "r²SCAN": 2.78, "PBEsol": 2.67, "RPBE": 2.51, "optB86b-vdW": 2.64}, {"member": "Ni₂Si (Ni site)", "note": "A host atom's hop limits the path, and atoms can take wrong sites well under its top. Cycles with two host atoms on wrong sites weren't tried, so the barrier is an upper bound. Its own record lists a doubt.", "r²SCAN": 1.22, "PBEsol": 1.24, "RPBE": 1.04, "optB86b-vdW": 1.18}, {"member": "Ni₃Si (Ni site)", "note": "Its own record lists a doubt.", "PBEsol": 0.66, "RPBE": 0.56, "optB86b-vdW": 0.59}, {"member": "Mo₃Si (Mo site)", "r²SCAN": 2.65, "PBEsol": 2.66, "RPBE": 2.37, "optB86b-vdW": 2.51}, {"member": "CsCl-type RuSi (Ru site)", "note": "A host atom's hop limits the path, and atoms can take wrong sites well under its top. Cycles with two host atoms on wrong sites weren't tried, so the barrier is an upper bound. Its own record lists a doubt.", "r²SCAN": 2.92, "PBEsol": 3.21, "RPBE": 2.77, "optB86b-vdW": 2.95}, {"member": "Pd₂Si (Pd site)", "note": "Its own record lists a doubt.", "r²SCAN": 0.78, "PBEsol": 1.12, "RPBE": 0.7, "optB86b-vdW": 0.95}]}, {"quantity": "the binding energy of the lowest pair of the guest and a vacancy, positive where they attract, in eV", "methods_and_checks": ["Calculated in the DFT code at 0 K, at r²SCAN's structures, which began from a learned potential's search. The other methods are single points. In compounds, activation energies were on average 51% off the measured ones, and 9 of 10 were too high. That misses our mark for the values."], "members": [{"member": "Ti₅Si₃ (Ti site)", "note": "A host atom's hop limits the path, and atoms can take wrong sites well under its top. Cycles with two host atoms on wrong sites weren't tried, so the barrier is an upper bound. Its own record lists a doubt.", "r²SCAN": 0.14, "PBEsol": 0.12, "RPBE": 0.12, "optB86b-vdW": 0.11}, {"member": "Ni₂Si (Ni site)", "note": "A host atom's hop limits the path, and atoms can take wrong sites well under its top. Cycles with two host atoms on wrong sites weren't tried, so the barrier is an upper bound. Its own record lists a doubt.", "r²SCAN": 0.52, "PBEsol": 0.52, "RPBE": 0.45, "optB86b-vdW": 0.46}, {"member": "Ni₃Si (Ni site)", "note": "Its own record lists a doubt.", "PBEsol": 1.35, "RPBE": 1.21, "optB86b-vdW": 1.24}, {"member": "Mo₃Si (Mo site)", "r²SCAN": 1.62, "PBEsol": 1.52, "RPBE": 1.65, "optB86b-vdW": 1.5}, {"member": "CsCl-type RuSi (Ru site)", "note": "A host atom's hop limits the path, and atoms can take wrong sites well under its top. Cycles with two host atoms on wrong sites weren't tried, so the barrier is an upper bound. Its own record lists a doubt.", "r²SCAN": 0.48, "PBEsol": 0.37, "RPBE": 0.38, "optB86b-vdW": 0.37}, {"member": "Pd₂Si (Pd site)", "note": "Its own record lists a doubt.", "r²SCAN": 0.33, "PBEsol": 0.11, "RPBE": 0.31, "optB86b-vdW": 0.14}]}]}